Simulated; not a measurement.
{"formula": "K2Y2UTe6", "space_group": "C2/m", "property": "Bader charges", "method": {"name": "r²SCAN+rVV10, with Bader's analysis of the density", "program": "our DFT code", "known_error": "In our tests on over 100 crystals, our DFT code's and VASP's mean charges of an element differed by 0.01 e in the median, and by about 0.3 e at most, in perchlorates, where our DFT code's match a calculation with all the electrons."}, "notes": ["A Bader charge is not an oxidation state: in a salt it's usually smaller, and in an alloy it also counts how the atoms share the space.", "Our own script averages the atoms' charges, and gives any maximum of the density on a bond between two like atoms of a non-metal or metalloid to those atoms.", "The values leave out spin–orbit coupling.", "The remaining notes are on the crystal's structure and ground state.", "A partly filled 5f shell has several states in r²SCAN, and a calculation can end in one that is up to 0.1 eV per atom above the lowest, with another gap and another ranking of the magnetic orders.", "The ground state's moments on uranium are the spins alone, without the orbital moments that spin–orbit coupling brings. The real moments on uranium, and their order, may be quite different, or they may vanish.", "With moments on an open 5f shell, the gap in r²SCAN+rVV10 was typically one to two thirds of HSE06's in our tests, both without spin–orbit coupling, which may narrow them.", "With spin–orbit coupling a gap in r²SCAN+rVV10 is usually too narrow, so it needn't be nearer the real one than the gap without.", "r²SCAN+rVV10 can choose the wrong magnetic order, or give one to a crystal that really has none."], "caution": "The crystal's structure or ground state is in some doubt; see the notes after the results.", "structure": {"cell": {"a": 7.62, "b": 13.2, "c": 8.645, "beta": 107.17}, "sites": [["K", "4g", 0, 0.1668, 0], ["Y", "4h", 0, 0.332, 0.5], ["U", "2c", 0, 0, 0.5], ["Te", "4i", 0.2628, 0, 0.2895], ["Te", "8j", 0.2389, 0.1645, 0.7127]], "relaxed_in": "r²SCAN+rVV10", "starting_structure": "a calculated one from the Alexandria database"}, "values": {"mean_charges_e": {"K": 0.8, "Y": 1.87, "U": 1.81, "Te": -1.19}, "mean_basin_volumes_Å3": {"K": 22.8, "Y": 16.5, "U": 22.7, "Te": 50.9}}, "ground_state": {"method": "r²SCAN+rVV10", "program": "our DFT code", "energy_above_hull_meV_per_atom": 41, "magnetic_order": "antiferromagnetic"}, "notes_on_the_results": {"notes": ["The basins leave out 2% of the cell, where the density is under 0.001 electrons per bohr³.", "The remaining notes are on the crystal's structure and ground state.", "The ground state's band edges weren't searched for again with spin–orbit coupling, so its gap with that may be too wide."]}, "run_times": {"this_property": ["Our DFT code, r²SCAN+rVV10 single point with Bader charges (22 atoms, 64 k-points, spin-polarised): 29 min on 16 vCPUs (Intel Xeon)."]}}